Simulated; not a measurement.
{"formula": "VN", "space_group": "Fm-3m", "property": "relaxed structure and ground state", "method": {"name": "MS2", "program": "VASP 6.6.1", "in_general": "The crystal is relaxed with density functional theory in VASP, a plane-wave PAW code, using MS2, a meta-GGA functional, with spin. DFT starts from a learned potential's guess (PET-MAD or PET-OMat) where that lies near the starting structure, and from the starting structure too where the guess goes far. A few collinear magnetic orders are tried wherever a moment survives, and the relaxation keeps the starting symmetry unless such an order lowers it. All this is at 0 K, for perfectly ordered crystals, without zero-point energy, spin–orbit coupling, a Hubbard U or long-range dispersion forces. VASP gives the energies, forces and stresses, and our own optimiser moves the atoms and the cell, with the stress corrected for the finite cutoff. In our tests, runs on one structure settled in states up to 0.17 eV per atom apart, and volumes were up to 8% too small.", "caveats": ["In our tests on magnetic metals, MS2's runs in VASP on one structure settled in states up to 0.17 eV per atom apart."]}, "structure": {"cell": {"a": 4.15}, "sites": [["V", "4a", 0, 0, 0], ["N", "4b", 0.5, 0.5, 0.5]], "relaxed_in": "MS2", "starting_structure": "a measured one from the Crystallography Open Database", "before_relaxation": {"space_group": "Fm-3m", "cell": {"a": 4.133}, "sites": [["V", "4a", 0, 0, 0], ["N", "4b", 0.5, 0.5, 0.5]]}}, "values": {"volume_Å3_per_atom": 8.94, "density_g_per_cm3": 6.03, "formation_energy_eV_per_atom": -1.161, "band_gap_eV": 0.0, "magnetic_order": "antiferromagnetic", "net_spin_moment_μB_per_formula_unit": 0.0, "largest_atomic_spin_moment_μB": 1.08}, "measured": ["Measured at an unlisted temperature: a = 4.133 Å (Sharygin et al., Minerals, 2020; COD 1557477). The relaxed volume is 1.2% larger."], "notes_on_the_results": {"notes": ["Relaxed VN: space group Fm-3m, 2 atoms in the primitive cell, 8.94 Å³ per atom, 6.03 g/cm³", "Neighbours: V has 6 N at 2.08 Å and 12 V at 2.93 Å [VN₆ octahedron]. N has 6 V at 2.08 Å.", "Formation energy: −1.161 eV per atom, from bcc V (space group Im-3m) and N₂ molecules.", "Magnetism: antiferromagnetic, with no net moment. Spins are opposed in 2/3 of the V–V pairs at 2.93 Å and in none at 4.15 Å. The spins form alternating (100) layers, 2.1 Å apart. The pairs that N bridges at over 140° are V–N–V at 4.15 Å (180°), all parallel. The moments within atomic spheres, whose radii are about 0.4 of each atom's shortest bond and so grow with it, are V ±1.08 μB.", "This is the lowest state found from seven collinear starts. On the structure relaxed from parallel spins, rougher runs with fewer k-points give the states these energies in meV per V, by the share of V–V pairs that are opposed: this order (2/3 at 2.90 Å and none at 4.09 Å), −156; half at 2.90 Å and all at 4.09 Å, −149; 7/12 at 2.90 Å and half at 4.09 Å, −144; 2/3 at 2.90 Å and 1/3 at 4.09 Å, −144; parallel (0.3 μB on V), 0. With each relaxed and with the full k-points, this state lies 201 meV per V below the state without moments.", "This order strains the crystal by up to 2.3%, which is averaged out in the structure above. Before that averaging, V has 6 N (4 at 2.05 and 2 at 2.12 Å).", "Band gap (MS2): none, so it is a metal. The density of states at the Fermi level, averaged over about 0.1 eV, is 0.81 per eV per atom."]}, "run_times": {"this_calculation": ["VASP, MS2 single point, 14 runs (light settings): from 16 s (2 atoms, 13×13×13 k-mesh) to 16 min (4 atoms, 1,372 k-points, spin-polarised) on 4 vCPUs, summing to 34 min.", "VASP, MS2 single point, 2 runs (8 atoms, spin-polarised): 9.8 min (2,048 k-points) and 2.3 h (1,024 k-points, light settings) on 16 vCPUs (Intel Xeon).", "The learned potential PET-OMat, finite-difference Hessian to precondition DFT's relaxation, 11 runs: from 8 s to 12 s (both of those: 2 atoms) on 4 vCPUs, summing to 1.8 min.", "VASP, MS2 relaxation, 8 runs (spin-polarised): from 2.2 min (2 atoms, 14×14×14 k-mesh, 3 steps) to 19 min (2 atoms, 14×14×14 k-mesh, 2 steps) on 4 vCPUs, summing to 47 min.", "VASP, MS2 relaxation, 3 runs (spin-polarised): from 10 min (8 atoms, 288 k-points, 5 steps) to 19 min (8 atoms, 2,048 k-points, 3 steps) on 16 vCPUs, summing to 42 min.", "VASP, MS2 single point with band energies (4 atoms, 4,096 k-points, bands at 288 k-points, spin-polarised): 5.5 min on 16 vCPUs (AMD EPYC).", "Together these used 57 vCPU-hours."]}}